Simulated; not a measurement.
{"formula": "TlHg2PaCl6", "space_group": "Fm-3m", "property": "electric field gradients and quadrupole couplings", "method": {"name": "r²SCAN+rVV10", "program": "dft", "known_error": "In our tests on 74 crystals, 83 quadrupole couplings of various elements lay typically 10% from the measured ones, and within 25% four times in five, though small ones can be far off."}, "notes": ["The gradients are for atoms at rest. Vzz is the tensor's principal value of largest size. A coupling is the size of eQVzz/h, for the isotope's tabulated quadrupole moment Q (Stone, IAEA, INDC(NDS)-0833, 2021).", "Spin–orbit coupling is left out, which can move the gradients at and beside Tl, Hg and Pa. In our tests it moved some heavy elements' by next to nothing, and Bi's in Bi₂Se₃ by over half.", "The remaining notes are on the crystal's structure and ground state.", "Few compounds of Pa have been made, so a missing competing phase is likelier than usual.", "Where empty 5f levels set the gap, that in r²SCAN+rVV10 can be far narrower than a hybrid functional's, and we haven't tested it against measurement.", "With spin–orbit coupling a gap in r²SCAN+rVV10 is usually too narrow, so it needn't be nearer the real one than the gap without."], "structure": {"cell": {"a": 11.283}, "sites": [["Tl", "4a", 0, 0, 0], ["Hg", "8c", 0.25, 0.25, 0.25], ["Pa", "4b", 0.5, 0.5, 0.5], ["Cl", "24e", 0.2743, 0, 0]], "relaxed_in": "r²SCAN+rVV10", "starting_structure": "a calculated one from the Alexandria database"}, "values": {"sites": {"Tl": {"Vzz_1e21_V_per_m2": 0.0}, "Hg": {"Vzz_1e21_V_per_m2": 0.0}, "Pa": {"Vzz_1e21_V_per_m2": 0.0}, "Cl": {"Vzz_1e21_V_per_m2": 5.79, "asymmetry": 0.0, "Vzz_axis": "along ⟨100⟩ (towards a neighbouring Pa)", "isotope": "35Cl", "quadrupole_coupling_size_MHz": 11.4, "highest_NQR_line_MHz": 5.72}}}, "ground_state": {"method": "r²SCAN+rVV10", "program": "dft", "energy_above_hull_meV_per_atom": 107, "magnetic_order": "none"}, "notes_on_the_results": {"notes": ["Among the atoms of Cl, Vzz lies along 3 different directions.", "By Löwdin's projections, Cl's p orbital along the axis of Vzz holds 1.66 electrons, and the two across it 1.81 each on average. These counts move charge from anions to cations, so they compare only between sites with like neighbours, and to about 0.03 electron. In our tests an imbalance of under 0.2 electron followed the gradient poorly."]}, "run_times": {"this_property": ["r²SCAN+rVV10 single point with electric field gradients (10 atoms, 5×5×5 k-mesh): 31 s on 4 vCPUs (Intel Xeon).", "r²SCAN+rVV10 single point (10 atoms, 5×5×5 k-mesh): 32 s on 4 vCPUs (Intel Xeon).", "Together these used 4.2 vCPU-minutes."]}}